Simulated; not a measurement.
{"formula": "Be4B6O12S", "space_group": "I-43m", "property": "electric field gradients and quadrupole couplings", "method": {"name": "r²SCAN", "program": "dft", "known_error": "In our tests on 74 crystals, 83 quadrupole couplings of various elements lay typically 10% from the measured ones, and within 25% four times in five, though small ones can be far off."}, "notes": ["The gradients are for atoms at rest. Vzz is the tensor's principal value of largest size. A coupling is the size of eQVzz/h, for the isotope's tabulated quadrupole moment Q (Stone, IAEA, INDC(NDS)-0833, 2021).", "The remaining notes are on the crystal's structure and ground state.", "The gap in r²SCAN is typically 20 to 30% too narrow, by our tests."], "structure": {"cell": {"a": 7.159}, "sites": [["Be", "8c", 0.1755, 0.1755, 0.1755], ["B", "12d", 0.25, 0.5, 0], ["O", "24g", 0.1367, 0.1367, 0.3973], ["S", "2a", 0, 0, 0]], "relaxed_in": "r²SCAN", "starting_structure": "a guess, made by putting other elements into another crystal's structure, and relaxing or resizing it with learned potentials"}, "values": {"sites": {"Be": {"Vzz_1e21_V_per_m2": -0.012, "asymmetry": 0.0, "isotope": "9Be", "quadrupole_coupling_size_MHz": 0.015, "highest_NQR_line_MHz": 0.007}, "B": {"Vzz_1e21_V_per_m2": 0.022, "asymmetry": 0.0, "Vzz_axis": "along ⟨100⟩", "isotope": "11B", "quadrupole_coupling_size_MHz": 0.022, "highest_NQR_line_MHz": 0.011}, "O": {"Vzz_1e21_V_per_m2": -10.5, "asymmetry": 0.53, "isotope": "17O", "quadrupole_coupling_size_MHz": 6.49, "highest_NQR_line_MHz": 1.86}, "S": {"Vzz_1e21_V_per_m2": 0.0}}}, "ground_state": {"method": "r²SCAN", "program": "dft", "energy_above_hull_meV_per_atom": 0, "magnetic_order": "none"}, "notes_on_the_results": {"notes": ["Among the atoms of B, Vzz lies along 3 different directions.", "By Löwdin's projections, B's p orbital along the axis of Vzz holds 0.58 electrons, and the two across it 0.58 each on average. These counts move charge from anions to cations, so they compare only between sites with like neighbours, and to about 0.03 electron. In our tests an imbalance of under 0.2 electron followed the gradient poorly."]}, "run_times": {"this_property": ["r²SCAN single point with electric field gradients (23 atoms, 6×6×6 k-mesh): 11 s on 4 vCPUs (Intel Xeon).", "r²SCAN single point (23 atoms, 6×6×6 k-mesh): 14 s on 4 vCPUs (Intel Xeon).", "Together these used 1.7 vCPU-minutes."]}}